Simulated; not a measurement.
{"formula": "KMoH2Br8", "space_group": "P-1", "property": "refractive index and optical absorption", "method": {"name": "r²SCAN+U+rVV10 by independent particles, moved to HSE06's gap, without excitons, local fields, phonons or spin–orbit coupling", "program": "dft", "known_error": "We have no test on magnets, and in our tests on 54 other crystals with direct gaps over 1.2 eV, it missed the refractive index measured below the gap by 3% on average."}, "notes": ["The onsets share the error of HSE06's gap. In our one test on a magnet of a 4d or 5d metal HSE06's gap was about 2 eV wider than the measured one, and in 44 magnetic insulators of 3d metals it missed by 0.7 eV on average.", "The remaining notes are on the crystal's structure and ground state.", "r²SCAN+U+rVV10 can choose the wrong magnetic order, or give one to a crystal that really has none."], "caution": "Some of these results are doubtful; see the notes after them.", "structure": {"cell": {"a": 6.549, "b": 6.623, "c": 8.532, "alpha": 71.86, "beta": 80.57, "gamma": 80.98}, "sites": [["K", "1a", 0, 0, 0], ["Mo", "1g", 0, 0.5, 0.5], ["H", "2i", 0.4629, 0.272, 0.2228], ["Br", "2i", 0.0457, 0.5206, 0.7824], ["Br", "2i", 0.1515, 0.8472, 0.3709], ["Br", "2i", 0.3575, 0.2992, 0.4833], ["Br", "2i", 0.5079, 0.209, 0.0707]], "relaxed_in": "r²SCAN+U+rVV10 (U = 2.7 eV on Mo)", "starting_structure": "a calculated one from the Alexandria database"}, "values": {"refractive_index_at_long_wavelengths": 2.4, "electronic_permittivity": 5.81, "refractive_index_at_589_nm": 1.78, "refractive_index_at_589_nm_by_polarisation": {"at 38° from b": 1.16, "at 46° from a": 1.62, "at 15° from c": 2.57}, "birefringence_at_long_wavelengths": 0.46, "birefringence_at_589_nm": 1.41, "abbe_number": null, "onset_of_direct_absorption_at_1_per_μm_eV": 1.18, "onset_above_band_gap_eV": 0.06, "onset_of_direct_absorption_at_10_per_μm_eV": 1.36, "direct_absorption_at_589_nm_per_μm": 14, "efficiency_of_an_ideal_solar_cell_0.5_μm_thick_by_direct_absorption_percent": 30.9}, "ground_state": {"method": "r²SCAN+U+rVV10", "program": "dft", "energy_above_hull_meV_per_atom": 97, "magnetic_order": "ferromagnetic", "kind_of_order_is_decided_in_this_method": false}, "notes_on_the_results": {"notes": ["Every transition is moved up by 0.90 eV, which makes the least direct gap 1.18 eV, as in HSE06. The band gap in HSE06 is 1.12 eV, and without phonons nothing is absorbed between the two.", "The transition across r²SCAN+U+rVV10's least direct gap, at Γ, is weak: its Kane energy 2|p|²/m is 0.39 eV, as a mean over polarisations. No transition at that point up to 3.0 eV higher has a mean Kane energy of 1 eV.", "Some polarisation reaches 1 per μm at 1.18 eV, and at 1.62 eV all of them do, a spread of 0.44 eV. The first polarisation lies at 4° from a and the last nearly perpendicular to the ab plane, 90° apart.", "Up to 8 eV, the mean ε₂, smoothed by 0.1 eV, has 5 peaks, of which the lowest in energy and the most prominent are 6.4 at 1.6 eV, 2.9 at 2.5 eV, 2.9 at 5.1 eV and 3.2 at 7.1 eV.", "Light of 589 nm lies above the direct gap, so the index there is the real part of a complex one, which we haven't tested and which can change fast with the wavelength. The mean index rises by 0.1628 from 656 to 486 nm, for an Abbe number of 4.8, which doesn't count, since the crystal absorbs at or near those wavelengths.", "The mean indices, the absorption, its onsets and the efficiency are from n and k averaged over the three principal polarisations, whose permittivities are the eigenvalues of the complex tensor. The electronic permittivity is the mean of those eigenvalues in the static limit, and so needn't be the mean index squared. At 589 nm the three polarisations have indices of 1.18, 1.60 and 2.56, and coefficients 4πk/λ of 22, 9.8 and 10 per μm. The principal polarisations aren't all linear here, so their indices differ from those of linear ones, which give the birefringence. The onsets that are given for single polarisations are for linear ones, which needn't be these. Where the polarisations differ much, a real film or powder can be far from their mean, depending on its grains' size and orientation.", "Sunlight (AM1.5G) offers 43.8 mA/cm² above the band gap of 1.12 eV, of which a film 500 nm thick on a mirror, with no reflection at its front, absorbs 40.7 by direct transitions. With only the radiative loss of a perfect absorber with that gap, a film's efficiency would be 30.9%. That is as uncertain as the absorption near the edge.", "The shift exceeds the gap that it corrects, so the strength of the absorption near the edge is uncertain. Where that absorption is strong, the index is uncertain too, even at long wavelengths. In a magnet one shift for all transitions is crude, and those within an ion's own shell, which colour many such crystals, are missing.", "The remaining notes are on the crystal's structure and ground state.", "The crystal's strongest bonds, judged by their lengths, formed chains before its relaxation, and now form a three-dimensional network.", "The magnetic order is undecided, since the lowest states are too close to rank with confidence.", "The gap in r²SCAN+U+rVV10 may be too narrow, but a U on Mo or W can also open a gap in a crystal that is really a metal."]}, "run_times": {"this_property": ["HSE06 single point with band energies (12 atoms, 24 k-points, bands at 8 k-points, spin-polarised): 1.8 min on 16 vCPUs (Intel Xeon).", "r²SCAN+U+rVV10 single point with independent-particle optics (12 atoms, 120 k-points, 60-point k-mesh for the optics, 108 bands, k·p interpolation between the k-points, spin-polarised): 53 s on 16 vCPUs (Intel Xeon).", "r²SCAN+U+rVV10 single point with independent-particle optics (12 atoms, 120 k-points, 1 k-point for the optics, 21 empty bands, spin-polarised): 60 s on 16 vCPUs (Intel Xeon).", "Together these used 59 vCPU-minutes."]}}